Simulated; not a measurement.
{"material": "amorphous SiO₂/largely crystalline HfO₂ with an oxide layer of 50% Ca and 50% Nb, at 3.6×10¹⁴ cations/cm²", "family": "thinner and thicker dipole layers between amorphous silica and largely crystalline hafnia", "design": {"dopant": "Ca", "codopant": "Nb", "share": 50, "cations": 4}, "added_cations_1e14_per_cm2": {"Ca": 1.81, "Nb": 1.81}, "method": "Learned potentials made this structure. NEP89 quenched the two films, and PET-MAD relaxed them, and then, with every mass set to 25 u, melted the middle of the stack at 5000 K, held it at 3200 K for 4.5 ps, cooled it to 1400 K in 9 ps and then to 100 K, and relaxed it. r²SCAN at 500 eV (PAW, Γ point, dipole correction) then relaxed it for up to 12 steps, towards 0.12 eV/Å. Atoms tagged 0 stayed where the potentials put them, and those tagged 2 moved as one body. The undoped stacks' and crystalline oxides' values were calculated beforehand in the DFT code, with the same PAW files. A threshold shift is the vacuum step of a blank, which is the same stack with a layer of HfO₂, less this stack's. The blank's layer has as many cations as this one. What HSE06 adds to the blank is taken from a blank with eight. No cell was tested for whether bonds still join the silica to the hafnia.", "check_against_measurements": "At this dose the method failed its check. With La, Al and Y, mean shifts from the blank were 0.165 V off, where predicting no shift gives 0.166, though the three came out in the measured order. From the stack with no layer, which wasn't the check's zero, they were 0.05 V off. The measured values were interpolated or scaled from other doses, and the other elements and quantities are unchecked at this one. No measured shift was compared for Ca. No measured shift was compared for Nb.", "limits": "There is no silicon channel, gate metal or fixed charge, and the layer was put at the interface by hand. The potentials have no explicit long-range electrostatics. PET-MAD's energies favour large dipoles more than r²SCAN's do, so it probably exaggerates differences between layers. The slab's free faces can set its gap. The melt's height is fixed by an assumed volume for each oxide, which the added thickness mostly repeats.", "note": "This is one small glass. Its step scatters from glass to glass by 0.6 to 1.2 V, depending on the layer, so only the mean of many is a prediction. A state's shares are as the DFT code divides it among the atoms, and another division would give other shares.", "zero_of_the_shifts": "The blank only adds HfO₂ to HfO₂, which should shift nothing, yet its vacuum step lies 0.21 ± 0.05 V from that of the stack with no layer, for an unknown cause. So the zero of these shifts is unsure by about that much, and those from the blank were mostly more negative than the measured ones.", "threshold_shift_of_all_cells_V": {"mean": -0.224, "standard_error": 0.067, "cells": 128, "mean_from_the_stack_with_no_layer": -0.011}, "r2SCAN": {"vacuum_step_hafnia_less_silica_eV": -0.856, "slab_gap_eV": 3.72, "highest_filled_state_shares": {"Si": 0.0, "O": 0.95, "Hf": 0.05, "Nb": 0.0, "Ca": 0.0}, "lowest_empty_state_shares": {"Si": 0.02, "O": 0.32, "Hf": 0.02, "Nb": 0.64, "Ca": 0.0}, "threshold_shift_V": -0.722, "largest_force_left_eV_per_angstrom": 0.113, "dopants": {"Ca": {"effective_coordination_number": 4.79, "oxygen_bond_angstrom": 2.37, "share_of_its_oxygens_on_Si": 0.33, "share_of_its_oxygens_on_Hf": 0.89}, "Nb": {"effective_coordination_number": 4.32, "oxygen_bond_angstrom": 1.879, "share_of_its_oxygens_on_Si": 0.56, "share_of_its_oxygens_on_Hf": 0.67}}, "Si_O_Si_bridges": 43, "oxygens_on_one_Si": 10, "O_O_bonds": 0}, "structure_from_the_learned_potentials": {"cell_angstrom": [10.5, 10.5, 28.0], "elements": "Si O O O O Si O Si O O O O O O O O Si O O O O Si Si O Si Si Si Si O O O O O O O O O Si O O O Si Si O O O Si O Si Si Si Si O O Si O O O O O O O Si Si O O Si Si O Si O O O O O O O Hf O O O O O O Hf Hf Hf Hf Hf Hf Hf O O Hf Hf Hf Hf Hf Hf Hf Hf Hf Hf O O O O O Hf O O O Hf O O Hf O O O O O O O O O O O O O Hf O O Hf O O O O O Hf O O O O O O Nb O Ca O O O O Nb O Ca", "tags": "00000110011001011111111110001000100000011011111001110100100101001111111022111212111212111222212111111221221221112122111222122212221122221112211211111111111", "positions_angstrom": [[9.438, 1.567, 7.51], [3.667, 6.087, 7.669], [10.252, 8.343, 5.889], [7.912, 2.169, 7.663], [0.241, 3.894, 8.791], [0.212, 6.608, 14.361], [8.861, 2.188, 12.037], [0.986, 3.529, 7.418], [6.335, 0.138, 7.424], [6.419, 6.173, 12.171], [4.367, 0.093, 10.913], [3.45, 8.221, 9.192], [4.907, 9.695, 5.532], [5.708, 1.775, 14.798], [9.073, 8.654, 8.389], [0.863, 1.978, 11.064], [1.171, 7.395, 11.366], [7.042, 0.372, 11.394], [1.306, 6.043, 10.397], [4.527, 10.5, 16.386], [2.504, 8.391, 11.605], [6.236, 7.198, 10.943], [5.69, 5.853, 13.595], [0.636, 6.98, 12.83], [0.006, 5.161, 9.81], [6.342, 1.71, 7.779], [2.511, 9.424, 8.602], [1.383, 8.343, 6.093], [8.598, 10.429, 13.522], [2.467, 2.821, 7.54], [5.47, 8.047, 7.473], [5.261, 2.635, 6.963], [0.52, 3.212, 13.206], [9.355, 0.16, 6.729], [1.267, 4.969, 6.743], [10.402, 2.577, 6.654], [9.43, 6.233, 9.129], [3.481, 10.419, 5.944], [10.253, 1.352, 8.904], [1.673, 10.268, 9.718], [5.455, 6.574, 9.643], [2.72, 5.62, 6.423], [5.302, 2.866, 13.655], [9.927, 4.365, 11.099], [5.887, 1.749, 9.408], [5.243, 8.31, 11.568], [0.017, 3.657, 14.675], [7.583, 8.795, 6.144], [6.082, 9.27, 6.609], [5.67, 1.149, 10.924], [3.944, 9.234, 11.767], [9.132, 7.726, 9.698], [2.229, 6.995, 5.659], [9.722, 10.477, 11.069], [9.071, 9.065, 6.8], [2.196, 9.582, 5.374], [1.532, 3.773, 15.414], [1.453, 8.596, 7.699], [3.56, 4.339, 5.756], [7.7, 7.755, 10.485], [3.37, 10.364, 7.584], [10.41, 8.121, 10.627], [4.518, 7.212, 8.482], [3.714, 2.834, 6.443], [7.212, 3.289, 17.006], [9.752, 7.706, 15.037], [8.538, 0.582, 12.049], [10.278, 2.951, 11.819], [3.798, 2.892, 17.007], [0.404, 0.688, 10.195], [5.407, 2.254, 12.122], [3.457, 1.497, 5.513], [0.293, 9.732, 20.6], [3.798, 1.958, 20.808], [9.049, 5.861, 18.82], [9.972, 5.174, 14.493], [7.407, 0.739, 16.762], [7.296, 0.485, 22.188], [5.545, 3.291, 18.928], [7.292, 9.731, 20.601], [2.288, 0.553, 18.224], [4.069, 5.391, 16.292], [2.104, 3.339, 18.948], [5.544, 6.892, 22.619], [7.31, 4.698, 18.503], [3.796, 0.484, 22.187], [8.973, 2.146, 17.268], [7.309, 9.923, 18.457], [1.871, 7.483, 17.073], [2.045, 8.323, 21.084], [9.045, 3.076, 21.104], [9.043, 4.45, 22.573], [2.046, 1.635, 22.624], [9.024, 7.298, 17.262], [5.545, 8.322, 21.084], [0.352, 10.117, 18.519], [1.823, 2.212, 17.076], [5.663, 1.98, 17.077], [5.731, 7.101, 16.842], [3.861, 4.495, 18.433], [3.949, 9.694, 18.44], [7.294, 5.742, 22.198], [3.794, 5.742, 22.198], [5.532, 0.6, 18.588], [9.044, 6.891, 22.619], [5.543, 9.696, 22.551], [4.027, 5.868, 13.472], [2.042, 4.45, 22.573], [5.546, 3.074, 21.105], [4.012, 9.773, 13.33], [5.955, 6.92, 14.794], [0.189, 8.753, 17.114], [0.294, 5.741, 22.197], [0.228, 6.23, 17.068], [3.793, 4.482, 20.619], [0.296, 0.485, 22.187], [0.168, 0.889, 16.88], [5.466, 5.81, 18.435], [2.053, 8.603, 18.896], [0.294, 4.483, 20.617], [5.544, 4.45, 22.572], [7.295, 4.484, 20.618], [5.636, 8.556, 18.918], [0.295, 1.96, 20.808], [9.048, 9.695, 22.552], [2.043, 6.891, 22.617], [3.874, 8.075, 17.061], [3.795, 7.206, 20.802], [0.294, 7.205, 20.8], [9.045, 8.321, 21.084], [9.025, 0.598, 18.737], [0.181, 3.368, 17.388], [2.047, 3.074, 21.104], [9.046, 1.634, 22.626], [7.294, 7.205, 20.801], [7.297, 1.96, 20.809], [9.47, 2.624, 15.278], [7.225, 8.608, 16.793], [0.378, 4.89, 18.59], [5.548, 1.634, 22.626], [2.046, 9.697, 22.552], [8.854, 3.301, 19.004], [2.175, 1.194, 15.152], [3.79, 9.73, 20.599], [1.75, 6.409, 15.048], [3.092, 4.892, 14.828], [2.278, 5.861, 18.357], [10.372, 9.972, 15.036], [8.915, 8.544, 18.918], [2.025, 8.993, 15.366], [6.109, 4.285, 13.859], [7.478, 6.026, 16.903], [3.261, 10.267, 15.022], [3.752, 3.304, 13.985], [6.794, 10.165, 14.84]]}, "structure_after_r2SCAN": {"cell_angstrom": [10.5, 10.5, 28.0], "elements": "Si O O O O Si O Si O O O O O O O O Si O O O O Si Si O Si Si Si Si O O O O O O O O O Si O O O Si Si O O O Si O Si Si Si Si O O Si O O O O O O O Si Si O O Si Si O Si O O O O O O O Hf O O O O O O Hf Hf Hf Hf Hf Hf Hf O O Hf Hf Hf Hf Hf Hf Hf Hf Hf Hf O O O O O Hf O O O Hf O O Hf O O O O O O O O O O O O O Hf O O Hf O O O O O Hf O O O O O O Nb O Ca O O O O Nb O Ca", "tags": "00000110011001011111111110001000100000011011111001110100100101001111111022111212111212111222212111111221221221112122111222122212221122221112211211111111111", "positions_angstrom": [[9.438, 1.567, 7.51], [3.667, 6.087, 7.669], [10.252, 8.343, 5.889], [7.912, 2.169, 7.663], [0.241, 3.894, 8.791], [0.198, 6.455, 14.236], [8.897, 2.143, 12.003], [0.986, 3.529, 7.418], [6.335, 0.138, 7.424], [6.481, 6.053, 12.071], [4.42, -0.013, 10.797], [3.45, 8.221, 9.192], [4.907, 9.695, 5.532], [5.731, 1.639, 14.673], [9.073, 8.654, 8.389], [0.892, 1.978, 11.008], [1.193, 7.342, 11.301], [7.083, 0.323, 11.297], [1.33, 6.014, 10.314], [4.561, 10.336, 16.233], [2.515, 8.332, 11.57], [6.273, 7.13, 10.899], [5.714, 5.733, 13.477], [0.612, 6.851, 12.716], [-0.002, 5.155, 9.792], [6.342, 1.71, 7.779], [2.511, 9.424, 8.602], [1.383, 8.343, 6.093], [8.588, 10.337, 13.438], [2.467, 2.821, 7.54], [5.47, 8.047, 7.473], [5.261, 2.635, 6.963], [0.602, 3.202, 13.109], [9.355, 0.16, 6.729], [1.267, 4.969, 6.743], [10.402, 2.577, 6.654], [9.43, 6.233, 9.129], [3.481, 10.419, 5.944], [10.253, 1.352, 8.904], [1.692, 10.261, 9.72], [5.474, 6.543, 9.6], [2.72, 5.62, 6.423], [5.314, 2.747, 13.562], [9.916, 4.356, 11.075], [5.881, 1.744, 9.378], [5.27, 8.212, 11.554], [0.055, 3.534, 14.59], [7.583, 8.795, 6.144], [6.082, 9.27, 6.609], [5.691, 1.071, 10.854], [3.978, 9.153, 11.678], [9.145, 7.722, 9.69], [2.229, 6.995, 5.659], [9.762, 10.444, 11.043], [9.071, 9.065, 6.8], [2.196, 9.582, 5.374], [1.568, 3.65, 15.32], [1.453, 8.596, 7.699], [3.56, 4.339, 5.756], [7.716, 7.75, 10.472], [3.37, 10.364, 7.584], [10.444, 8.109, 10.589], [4.518, 7.212, 8.482], [3.714, 2.834, 6.443], [7.232, 3.1, 16.81], [9.724, 7.552, 14.887], [8.557, 0.541, 11.995], [10.296, 2.936, 11.761], [3.821, 2.708, 16.83], [0.424, 0.679, 10.177], [5.41, 2.166, 12.03], [3.457, 1.497, 5.513], [0.315, 9.504, 20.398], [3.819, 1.73, 20.606], [9.07, 5.644, 18.612], [9.95, 5.033, 14.427], [7.417, 0.546, 16.592], [7.318, 0.258, 21.986], [5.568, 3.078, 18.734], [7.314, 9.504, 20.399], [2.317, 0.348, 18.028], [4.125, 5.225, 16.11], [2.124, 3.136, 18.756], [5.566, 6.665, 22.417], [7.328, 4.495, 18.309], [3.817, 0.257, 21.985], [8.984, 1.949, 17.083], [7.338, 9.725, 18.27], [1.887, 7.306, 16.891], [2.066, 8.095, 20.882], [9.066, 2.849, 20.902], [9.064, 4.223, 22.371], [2.067, 1.408, 22.422], [9.034, 7.102, 17.066], [5.566, 8.095, 20.882], [0.377, 9.92, 18.334], [1.84, 2.037, 16.904], [5.681, 1.79, 16.921], [5.742, 6.934, 16.721], [3.885, 4.297, 18.253], [3.974, 9.505, 18.256], [7.315, 5.515, 21.996], [3.815, 5.515, 21.996], [5.558, 0.388, 18.432], [9.065, 6.664, 22.417], [5.564, 9.469, 22.349], [4.057, 5.739, 13.31], [2.064, 4.223, 22.371], [5.567, 2.847, 20.903], [4.064, 9.724, 13.218], [5.97, 6.817, 14.652], [0.21, 8.577, 16.924], [0.316, 5.514, 21.995], [0.257, 6.062, 16.898], [3.814, 4.255, 20.417], [0.317, 0.258, 21.985], [0.197, 0.707, 16.707], [5.481, 5.601, 18.277], [2.071, 8.398, 18.706], [0.315, 4.256, 20.415], [5.566, 4.223, 22.37], [7.316, 4.257, 20.416], [5.66, 8.325, 18.692], [0.316, 1.733, 20.606], [9.069, 9.468, 22.35], [2.065, 6.664, 22.415], [3.879, 7.913, 16.854], [3.816, 6.978, 20.6], [0.315, 6.978, 20.598], [9.066, 8.094, 20.882], [9.052, 0.391, 18.547], [0.184, 3.182, 17.222], [2.068, 2.847, 20.902], [9.067, 1.407, 22.424], [7.316, 6.978, 20.599], [7.318, 1.733, 20.608], [9.52, 2.445, 15.105], [7.264, 8.428, 16.605], [0.407, 4.707, 18.405], [5.569, 1.407, 22.424], [2.067, 9.47, 22.35], [8.858, 3.08, 18.813], [2.19, 1.047, 14.977], [3.811, 9.503, 20.397], [1.751, 6.256, 14.875], [3.116, 4.764, 14.662], [2.311, 5.66, 18.159], [10.38, 9.816, 14.876], [8.942, 8.332, 18.726], [2.021, 8.827, 15.168], [6.117, 4.166, 13.756], [7.471, 5.845, 16.734], [3.262, 10.112, 14.896], [3.758, 3.159, 13.863], [6.768, 9.947, 14.694]]}, "run_times": ["melt and quench of 2 cells with the learned potential PET-MAD, 64 runs (155 atoms): 2,238 to 5,243 s each on 4 vCPUs (AMD EPYC, Intel Xeon).", "r²SCAN relaxation, 128 runs (155 atoms): 98 to 640 s each on 16 vCPUs (AMD EPYC, Intel Xeon).", "HSE06 single point, 4 runs (155 atoms): 400 to 647 s each on 16 vCPUs (AMD EPYC)."]}